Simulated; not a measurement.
{"material": "CaAl₂ on diamond(001)", "family": "contacts to diamond", "design": {"semiconductor": "diamond", "face": "(001)", "contact": "CaAl2", "termination": null}, "name": "CaAl₂ on diamond(001)", "semiconductor": "diamond", "semiconductor_face": "(001)", "contact": "CaAl2", "contact_structure": "relaxed from COD 1010450", "contact_space_group": "Fd-3m", "spin": "none, so any magnetic order is left out", "terminating_element": null, "segregated_element": null, "method": "Periodic cells of alternating semiconductor and contact, each with two interfaces and its own orientation of the contact, which takes the strain. The learned potential PET-MAD chose each cell's endings and arrangement. Our DFT code then relaxed all but the semiconductor's middle in r²SCAN (PAW, 480 eV). A barrier joins r²SCAN's Fermi level to the bulk's HSE06 band edges through the electrostatic potential in that middle, with spin–orbit coupling in the valence edge. It and the interface energy are means of the cell's two interfaces. The interface energy is against the bulk semiconductor and the strained contact, whose strain energy is the learned potential's, at the chemical potentials given, which are in the middle of any range that is left free, and against the pure element for any added atoms. That with no reservoir has each cell at the potentials that favour it least, of those that the two crystals allow. A relaxation has settled once its forces are under 0.12 eV/Å and the next step promises under 0.03 eV, or once they are under 0.35 eV/Å and two steps have gained under 0.03 eV.", "check_against_measurements": {"summary": "This method failed its comparison with measurements on such contacts. Against published hole barriers of 38 contacts on bare or terminated diamond, it was 0.62 eV off (root mean square), and 0.31 eV too high on average. The difference between two contacts or terminations was 0.66 eV off, which ties with the 0.67 eV of predicting none. Compounds and interface energies are unchecked. That comparison came before terminated faces were made to keep their order, and a rerun of most of those cases was no better. The calculated gap is 5.30 eV, against a measured 5.47 (as quoted by Baumann and Nemanich, Journal of Applied Physics 83, 2072, 1998). So these values are this method's, and aren't known to be a real contact's.", "properties": {}}, "notes": ["with one cell, the barrier is that of the arrangement found, and another search could give a different one", "every interface is clean and at 0 K; the search lets the outer 3 to 4 Å of each crystal mix, which for a reactive metal can take up most or all of the contact, as that may be only 11 Å thick", "the search is short and can miss the lowest arrangement, and the barriers have no image lowering or band bending", "the k-mesh is shifted to leave out the zone's centre, so states at a band's very edge aren't sampled; a negative barrier means that the Fermi level lies in the band, and its size is rough", "VASP supplied the band edges' small steps from the k-mesh to the true extrema, and the spin–orbit shift"], "electron_barrier_eV": 4.3, "hole_barrier_eV": 1.0, "hse06_band_gap_eV": 5.3, "interface_energy_J_per_m2": 3.91, "interface_energy_with_no_reservoir_J_per_m2": 4.04, "values_are": "means over the cells", "cells_without_a_result": 0, "barrier_standard_error_eV": 0.18, "barrier_standard_error_is": "from the difference between a cell's two interfaces", "chemical_potentials_against_the_elements_eV": {"C": 0.0, "Ca": -0.55, "Al": -0.27}, "cells": [{"contact_face": "(100)", "contact_strains_percent": [-0.3, -0.3], "area_angstrom2": 31.7, "formula": "C99Al12Ca7", "electron_barrier_eV": 4.3, "hole_barrier_eV": 1.0, "interface_energy_J_per_m2": 3.91, "rough_electron_barriers_at_the_semiconductors_upper_and_lower_faces_from_the_field_in_its_middle_eV": [4.11, 4.48], "k_mesh": [6, 6, 1], "largest_force_eV_per_angstrom": 0.323, "relaxation_settled": true, "thickest_mixed_layer_angstrom": 0.0, "contact_atoms": 19, "contact_atoms_over_3.6_angstrom_from_the_semiconductors": 11, "structure_from_the_learned_potential": {"lattice_angstrom": [[2.518, 5.035, 0.0], [-5.035, 2.518, 0.0], [1.116, 1.761, 30.424]], "species": ["Al", "Al", "Ca", "Al", "Al", "Ca", "C", "C", "C", "C", "C", "C", "C", "C", "C", "C", "C", "C", "C", "C", "C", "C", "C", "C", "C", "C", "C", "C", "C", "C", "C", "C", "C", "C", "C", "C", "C", "C", "C", "C", "C", "C", "C", "C", "C", "C", "C", "C", "C", "C", "C", "C", "C", "C", "C", "C", "C", "C", "C", "C", "C", "C", "C", "C", "C", "C", "C", "C", "C", "C", "C", "C", "C", "C", "C", "C", "C", "C", "C", "C", "C", "C", "C", "C", "C", "C", "C", "C", "C", "C", "C", "C", "C", "C", "C", "C", "C", "C", "C", "C", "C", "C", "C", "C", "C", "Ca", "Al", "Al", "Ca", "Al", "Al", "Ca", "Al", "Al", "Ca", "Al", "Al", "Ca"], "cartesian_positions_angstrom": [[-3.338, 1.986, -12.758], [-2.044, 4.603, -12.623], [-0.01, 1.946, -11.311], [-2.653, 6.282, -10.47], [0.045, 5.147, -10.311], [-2.496, 2.944, -10.101], [-1.258, 6.237, -8.981], [-4.265, 3.781, -8.872], [-0.826, 1.251, -8.844], [-0.726, 3.797, -8.836], [0.895, 3.792, -8.797], [-3.834, 2.478, -8.097], [-1.196, 5.049, -8.054], [-1.14, 2.524, -8.036], [1.166, 2.501, -8.025], [1.272, 5.05, -7.986], [-2.5, 2.55, -7.19], [-2.52, 5.005, -7.183], [-2.515, 7.492, -7.097], [0.017, 5.107, -7.084], [0.014, 2.516, -7.035], [-2.518, 3.778, -6.274], [-2.515, 6.269, -6.24], [-2.515, 1.285, -6.232], [0.004, 3.792, -6.198], [0.004, 1.242, -6.203], [-1.26, 6.297, -5.342], [-3.771, 3.758, -5.346], [1.27, 3.772, -5.327], [-1.262, 3.787, -5.34], [-1.258, 1.265, -5.333], [-3.776, 2.513, -4.448], [1.261, 2.512, -4.449], [-1.261, 5.041, -4.447], [-1.262, 2.52, -4.443], [1.261, 5.039, -4.444], [0.0, 5.036, -3.561], [-2.518, 2.518, -3.561], [-2.518, 5.036, -3.561], [0.0, 0.0, -3.561], [0.0, 2.518, -3.561], [0.0, 6.294, -2.67], [-2.518, 3.777, -2.67], [-2.518, 6.294, -2.67], [0.0, 1.259, -2.67], [0.0, 3.777, -2.67], [1.259, 3.777, -1.78], [-1.259, 1.259, -1.78], [-1.259, 3.777, -1.78], [-1.259, 6.294, -1.78], [-3.777, 3.777, -1.78], [1.259, 5.036, -0.89], [-1.259, 2.518, -0.89], [-1.259, 5.036, -0.89], [-3.777, 2.518, -0.89], [1.259, 2.518, -0.89], [-2.518, 5.036, 0.0], [0.0, 0.0, 0.0], [0.0, 2.518, 0.0], [0.0, 5.036, 0.0], [-2.518, 2.518, 0.0], [-2.518, 6.294, 0.89], [0.0, 1.259, 0.89], [0.0, 3.777, 0.89], [-2.518, 1.259, 0.89], [-2.518, 3.777, 0.89], [-1.259, 3.777, 1.78], [-1.259, 6.294, 1.78], [-3.777, 3.777, 1.78], [1.259, 3.777, 1.78], [-1.259, 1.259, 1.78], [-1.259, 5.036, 2.67], [-3.777, 2.518, 2.67], [1.259, 2.518, 2.67], [1.259, 5.036, 2.67], [-1.259, 2.518, 2.67], [0.0, 2.518, 3.561], [0.0, 5.036, 3.561], [-2.518, 2.518, 3.561], [-2.518, 5.036, 3.561], [0.0, 0.0, 3.561], [0.009, 6.292, 4.444], [-2.523, 3.782, 4.437], [-0.003, 1.253, 4.455], [-0.006, 3.763, 4.455], [-2.522, 6.309, 4.451], [-1.279, 3.756, 5.311], [-1.25, 6.308, 5.308], [-1.256, 1.226, 5.354], [-3.772, 3.812, 5.342], [1.256, 3.777, 5.375], [-1.27, 5.036, 6.161], [-1.273, 2.444, 6.212], [-3.774, 2.594, 6.212], [1.254, 5.02, 6.313], [1.253, 2.534, 6.316], [-0.069, 2.609, 7.053], [-2.453, 7.494, 7.065], [-2.523, 2.526, 7.138], [-2.444, 5.046, 7.176], [-0.091, 5.044, 7.165], [-0.469, 3.722, 7.894], [-2.095, 3.768, 7.955], [-2.078, 6.372, 7.946], [-0.413, 6.312, 7.95], [-0.447, 1.221, 9.079], [-1.044, 6.274, 9.914], [-2.148, 3.823, 9.994], [0.949, 3.765, 10.881], [-4.079, 3.166, 11.848], [-1.576, 1.927, 11.886], [-1.559, 5.065, 12.847], [0.306, 2.544, 13.875], [1.581, 5.05, 13.886], [-2.84, 2.537, 14.836], [-2.834, 5.704, 15.882], [-0.288, 4.423, 15.893], [-0.322, 1.304, 16.985]]}, "structure_relaxed_in_r2scan": {"lattice_angstrom": [[2.518, 5.035, 0.0], [-5.035, 2.518, 0.0], [1.117, 1.863, 30.14]], "species": ["Al", "Al", "Ca", "Al", "Al", "Ca", "C", "C", "C", "C", "C", "C", "C", "C", "C", "C", "C", "C", "C", "C", "C", "C", "C", "C", "C", "C", "C", "C", "C", "C", "C", "C", "C", "C", "C", "C", "C", "C", "C", "C", "C", "C", "C", "C", "C", "C", "C", "C", "C", "C", "C", "C", "C", "C", "C", "C", "C", "C", "C", "C", "C", "C", "C", "C", "C", "C", "C", "C", "C", "C", "C", "C", "C", "C", "C", "C", "C", "C", "C", "C", "C", "C", "C", "C", "C", "C", "C", "C", "C", "C", "C", "C", "C", "C", "C", "C", "C", "C", "C", "C", "C", "C", "C", "C", "C", "Ca", "Al", "Al", "Ca", "Al", "Al", "Ca", "Al", "Al", "Ca", "Al", "Al", "Ca"], "cartesian_positions_angstrom": [[-3.422, 1.863, -12.76], [-2.061, 4.554, -12.67], [-0.036, 1.853, -11.338], [-2.725, 6.215, -10.393], [-0.079, 5.098, -10.301], [-2.496, 2.893, -10.128], [-1.278, 6.243, -8.977], [-4.257, 3.801, -8.885], [-0.836, 1.252, -8.866], [-0.753, 3.803, -8.836], [0.879, 3.805, -8.801], [-3.834, 2.498, -8.09], [-1.202, 5.053, -8.04], [-1.15, 2.522, -8.034], [1.167, 2.509, -8.019], [1.277, 5.055, -7.992], [-2.505, 2.54, -7.198], [-2.526, 5.007, -7.18], [-2.517, 7.5, -7.107], [0.018, 5.113, -7.094], [0.005, 2.52, -7.038], [-2.523, 3.777, -6.267], [-2.516, 6.271, -6.242], [-2.516, 1.29, -6.233], [0.005, 3.804, -6.206], [-0.002, 1.243, -6.206], [-1.262, 6.297, -5.343], [-3.775, 3.764, -5.339], [1.265, 3.774, -5.334], [-1.262, 3.788, -5.342], [-1.261, 1.269, -5.333], [-3.776, 2.514, -4.448], [1.262, 2.518, -4.449], [-1.262, 5.041, -4.452], [-1.26, 2.521, -4.448], [1.26, 5.038, -4.449], [0.0, 5.036, -3.561], [-2.518, 2.518, -3.561], [-2.518, 5.036, -3.561], [0.0, 0.0, -3.561], [0.0, 2.518, -3.561], [0.0, 6.294, -2.67], [-2.518, 3.777, -2.67], [-2.518, 6.294, -2.67], [0.0, 1.259, -2.67], [0.0, 3.777, -2.67], [1.259, 3.777, -1.78], [-1.259, 1.259, -1.78], [-1.259, 3.777, -1.78], [-1.259, 6.294, -1.78], [-3.777, 3.777, -1.78], [1.259, 5.036, -0.89], [-1.259, 2.518, -0.89], [-1.259, 5.036, -0.89], [-3.777, 2.518, -0.89], [1.259, 2.518, -0.89], [-2.518, 5.036, 0.0], [0.0, 0.0, 0.0], [0.0, 2.518, 0.0], [0.0, 5.036, 0.0], [-2.518, 2.518, 0.0], [-2.518, 6.294, 0.89], [0.0, 1.259, 0.89], [0.0, 3.777, 0.89], [-2.518, 1.259, 0.89], [-2.518, 3.777, 0.89], [-1.259, 3.777, 1.78], [-1.259, 6.294, 1.78], [-3.777, 3.777, 1.78], [1.259, 3.777, 1.78], [-1.259, 1.259, 1.78], [-1.259, 5.036, 2.67], [-3.777, 2.518, 2.67], [1.259, 2.518, 2.67], [1.259, 5.036, 2.67], [-1.259, 2.518, 2.67], [0.0, 2.518, 3.561], [0.0, 5.036, 3.561], [-2.518, 2.518, 3.561], [-2.518, 5.036, 3.561], [0.0, 0.0, 3.561], [0.004, 6.283, 4.443], [-2.52, 3.786, 4.442], [-0.001, 1.259, 4.451], [-0.001, 3.769, 4.46], [-2.522, 6.302, 4.462], [-1.274, 3.768, 5.321], [-1.244, 6.296, 5.319], [-1.262, 1.223, 5.344], [-3.771, 3.81, 5.344], [1.258, 3.777, 5.38], [-1.26, 5.03, 6.189], [-1.277, 2.442, 6.208], [-3.758, 2.585, 6.199], [1.263, 5.016, 6.313], [1.261, 2.536, 6.313], [-0.068, 2.587, 7.056], [-2.437, 7.52, 7.06], [-2.523, 2.52, 7.13], [-2.444, 5.049, 7.178], [-0.075, 5.023, 7.18], [-0.436, 3.691, 7.97], [-2.123, 3.757, 7.972], [-2.093, 6.38, 7.97], [-0.413, 6.309, 7.97], [-0.586, 1.17, 9.09], [-1.125, 6.304, 9.904], [-2.182, 3.792, 10.002], [0.879, 3.724, 10.717], [-4.135, 3.169, 11.824], [-1.63, 1.937, 11.871], [-1.608, 5.066, 12.819], [0.281, 2.554, 13.754], [1.524, 5.059, 13.75], [-2.878, 2.543, 14.645], [-2.907, 5.734, 15.741], [-0.296, 4.417, 15.79], [-0.354, 1.308, 16.744]]}}], "notes_on_the_results": {"notes": ["the search could add or remove atoms at the chemical potentials given, as if from a reservoir, and the interface energy includes what that gained; had the two crystals been their only source, with pure elements left over, the same cells would give 4.04 J/m², or less if those elements reacted in turn"]}, "run_times": ["structure search with the learned potential PET-MAD (118 atoms): 806 s on 16 vCPUs (AMD EPYC).", "r²SCAN relaxation in our DFT code (118 atoms): 77 s on 16 vCPUs (Intel Xeon).", "r²SCAN single point in our DFT code (118 atoms): 254 s on 16 vCPUs (Intel Xeon)."]}